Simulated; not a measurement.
{"formula": "Ca3SbO6", "space_group": "C2/m", "property": "plasma frequency and Fermi velocity", "method": {"name": "r²SCAN", "program": "The DFT code and BoltzTraP2 26.3.1", "known_error": "In our tests on 28 metals, its plasma frequencies missed the measured ones by 13% in the median and were mostly too high, most of all in the magnets Fe and FeSn, at 1.7 and 2.6 times the measured."}, "notes": ["BoltzTraP2 interpolated the bands from 1098 irreducible k-points. The sums over the Fermi surface are at 300 K, without spin–orbit coupling. The plasma frequency is Drude's, unscreened. All electrons are taken to have one mean free path λ, which isn't calculated. Correlations that make electrons heavier are left out.", "These are the figures of the magnetic order that is given, and can change much with that order.", "The remaining notes are on the crystal's structure and ground state.", "r²SCAN can give a metal moments that are too large, or that the real one lacks, and can choose the wrong order."], "caution": "Some of these results are doubtful; see the notes after them.", "values": {"plasma_frequency_eV": 0.65, "rms_fermi_velocity_1e5_m_per_s": 1.32, "resistivity_times_mean_free_path_1e-16_ohm_m2": 168, "lowest_plasma_frequency_eV": 0.38, "highest_plasma_frequency_eV": 0.84, "resistivity_times_mean_free_path_along_best_axis_1e-16_ohm_m2": 109, "resistivity_times_mean_free_path_along_worst_axis_1e-16_ohm_m2": 370, "spin_polarisation_of_current_percent": -100}, "structure": {"cell": {"a": 9.94, "b": 5.798, "c": 5.677, "beta": 123.47}, "sites": [["Ca", "2a", 0, 0, 0], ["Ca", "4i", 0.2466, 0, 0.7049], ["Sb", "2d", 0, 0.5, 0.5], ["O", "4i", 0.2771, 0, 0.1406], ["O", "8j", 0.0739, 0.2636, 0.3474]], "relaxed_in": "r²SCAN", "starting_structure": "a calculated one from the Alexandria database"}, "ground_state": {"method": "r²SCAN", "program": "dft", "energy_above_hull_meV_per_atom": 81, "magnetic_order": "ferromagnetic"}, "notes_on_the_results": {"notes": ["The plasma frequency is 0.84 eV at 27° from [101], 0.66 along b and 0.38 at 8° from [10−1], with a root mean square of 0.65.", "The resistivity times λ is 109 × 10⁻¹⁶ Ω m² at 27° from [101], 167 along b and 370 at 8° from [10−1], with a harmonic mean of 168.", "The mean plasma frequency is 0.02 eV for the majority spin and 0.65 eV for the minority spin, which add in squares. In these sums the two spins have 0.00 and 0.13 states per eV and atom. With one relaxation time, the current's spin polarisation is 100%, in favour of the minority spin.", "In this method it has few carriers, whose number rests on a slight overlap of the bands, so these figures are only rough.", "The remaining notes are on the crystal's structure and ground state.", "Another structure of this formula, one from Alexandria in space group R-3, lies 26 meV per atom below the crystal.", "The crystal's carriers and moments are those of holes in its anions' p bands. A functional without exact exchange spreads such holes too far, and so can a hybrid on the same symmetric structure. A real crystal would probably trap them, on single anions or in bonds between two, and not be a magnetic metal."]}, "run_times": {"this_property": ["r²SCAN single point with band energies, 6 runs (10 atoms, 750 k-points, spin-polarised): from 18 s (bands at 320 k-points) to 72 s (bands at 150 k-points) on 16 vCPUs, summing to 3.2 min.", "BoltzTraP2, band interpolation and Boltzmann transport, 3 runs (10 atoms, 7 bands): from 4 s (150 irreducible k-points) to 8 s (1,098 irreducible k-points) on 4 vCPUs (AMD EPYC), summing to 16 s.", "Together these used 53 vCPU-minutes."]}}